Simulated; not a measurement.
{"formula": "Ca2Ru2Rh3B4", "space_group": "Fmmm", "property": "optical response and colour of a metal", "method": {"name": "r²SCAN", "program": "dft", "known_error": "In our tests on 21 metals, its reflectance near 633 nm missed the measured one by 4 percentage points in the median, but by 19 to 28 in copper, TiN and AuAl₂, and in an earlier test by 38 in VN."}, "notes": ["The spectrum is that of independent particles, without local fields or spin–orbit coupling. The free electrons' damping isn't calculated, but taken as 0.1 eV. The transitions between bands are smeared by 0.1 eV, and their lifetimes, which would smooth peaks and dips, are left out.", "A reflectance is a flat surface's at normal incidence, and the colour is that of its mirror reflection in daylight. They and ε are means over polarisations. The film is free-standing and has that mean ε, and the sunlight is AM1.5G. The sphere is far smaller than the wavelength, and a value for a range is a mean over photon energy.", "The lowest plasmon is taken as the first energy at which ε₁ rises through zero with an ε₂ under 2, or under 5 if that zero is sharp. The strongest peak of energy loss can lie far higher. Over 8 eV ε₁ often grazes zero, so the plasmon can be many eV wide, and another zero could have counted. Its energy hasn't been tested against measurement."], "structure": {"cell": {"a": 5.534, "b": 9.697, "c": 11.257}, "sites": [["Ca", "8i", 0, 0, 0.3572], ["Ru", "8f", 0.25, 0.25, 0.25], ["Rh", "4a", 0, 0, 0], ["Rh", "8e", 0.25, 0.25, 0], ["B", "16m", 0, 0.1667, 0.1324]], "relaxed_in": "r²SCAN", "starting_structure": "a calculated one, made by putting other elements into a structure from the Materials Project or the Crystallography Open Database and relaxing it with the learned potential PET-OMat"}, "values": {"unscreened_plasma_energy_of_free_electrons_eV": 3.29, "least_unscreened_plasma_energy_over_polarisations_eV": 2.69, "polarisation_of_plasmon_and_onset": "along c", "lowest_plasmon_eV": 15.51, "interband_onset_eV": null, "reflectance_percent": {"450 nm": 37, "550 nm": 45, "633 nm": 51, "650 nm": 52}, "permittivity_at_633_nm": {"ε1": -0.88, "ε2": 15}, "interband_ε2": {"0.5 eV": 58, "0.75 eV": 32, "1 eV": 21, "1.25 eV": 19, "1.5 eV": 21, "2 eV": 14, "3 eV": 10, "5 eV": 7.3}, "plasmonic_quality_−ε1/ε2_at_633_nm": 0.06, "colour_CIELAB": {"L*": 73, "a*": 3, "b*": 9, "C*": 10}, "sunlight_absorbed_by_an_opaque_piece_percent": 48, "daylight_through_a_10_nm_film_percent": 34, "width_of_hyperbolic_range_eV": 0.0, "absorption_of_a_small_sphere_in_water_um2_per_um3": {"400 to 700 nm": 19, "700 to 1350 nm": 6.7}, "mean_interband_ε2_from_800_to_2500_nm": 27}, "ground_state": {"method": "r²SCAN", "program": "dft", "energy_above_hull_meV_per_atom": 9, "magnetic_order": "none"}, "notes_on_the_results": {"notes": ["The free electrons' plasma energy is 3.29 eV (3.3 along a, 2.7 along b and 3.7 along c). The plasmon is given for light polarised along c, where the crystal conducts best. That polarisation's ε₁ first rises through zero at 1.33 eV, but with an ε₂ of 15 that is too damped to count as a plasmon. The lowest zero that is sharp, or has little loss, is the plasmon at 15.51 eV.", "For light polarised along c, the ε₂ of the transitions between bands is already over 1 at 0.3 eV, the lowest energy that is looked at, so no onset is given. A clear window, in which it stays under 1 just above the plasmon, is looked for only where the plasmon lies under 5 eV.", "At 633 nm, by axis, ε is −2.8 + 16i along a, −4.6 + 12i along b and 4.8 + 15i along c. Depending on the polarisation, it reflects 54% along a, 55% along b and 45% along c, a contrast of 10 points.", "The absorption of a small sphere of it in water has no strong, clear peak between 0.5 and 5 eV, but rises to 49 μm² per μm³ by 5 eV. The sphere's plasmon needs ε₁ near −3.5 and a small ε₂.", "From 5.60 eV to 8 eV, the highest that is looked at, ε₁ is negative for one polarisation and positive for another, and that is the widest of several such stretches. But to count as hyperbolic it has to be larger in size than ε₂ in both, and no such range is 0.05 eV wide. Within that stretch it comes nearest at 6.84 eV, where ε is −1.0 + 5.2i along a, 1.5 + 5.5i along b and −1.6 + 6.2i along c."]}, "run_times": {"this_property": ["r²SCAN single point with independent-particle optics (11 atoms, 8×8×8 k-mesh, 141 bands, k·p interpolation between the k-points): 2.0 min on 4 vCPUs (AMD EPYC)."]}}